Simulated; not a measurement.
{"formula": "TaRh5", "space_group": "Cmmm", "property": "relaxed structure and formation energy", "method": {"name": "r²SCAN", "program": "dft", "known_error": "On alloys and other crystals with few anions or none in our tests, it missed measured formation enthalpies by 0.05 eV per atom and volumes by 1.5% on average. Its competing phases and elements may have used any of our builds. Put on one zero, their energies agreed within 0.13 meV per atom in nine of ten, but about one magnetic run in fifty ended in another state."}, "notes": ["A learned potential took the relaxation's first steps, and DFT finished it. No distortion of lower symmetry was looked for, except any that an order of spins or orbitals brings, so the crystal may be unstable against one.", "The values with spin–orbit coupling rest on a further run, with no atom moved. All the others leave it out.", "The hull is built from a list of measured and predicted phases of these elements, in the same method. Most of those were relaxed by a learned potential and then loosely by DFT, which in a few left the potential's cell as it was.", "In our tests the cohesive energies of 22 transition metals missed by 0.4 eV per atom on average, and a compound carries its elements' errors in proportion.", "The states at the Fermi level are averaged over about 0.1 eV.", "A label such as Rh1 counts that element's sites, in the structure's order.", "The formation energy is relative to bcc Ta and fcc Rh.", "Our list of phases has no other structure of this formula, so none was compared."], "structure": {"cell": {"a": 3.848, "b": 11.504, "c": 3.862}, "sites": [["Ta", "2a", 0, 0, 0], ["Rh", "2c", 0.5, 0, 0.5], ["Rh", "4i", 0, 0.3375, 0], ["Rh", "4j", 0, 0.1681, 0.5]], "relaxed_in": "r²SCAN", "before_relaxation": {"source": "a calculated one from the Alexandria database", "space_group": "Cmmm", "cell": {"a": 3.889, "b": 11.618, "c": 3.895}, "sites": [["Ta", "2a", 0, 0, 0], ["Rh", "2c", 0.5, 0, 0.5], ["Rh", "4i", 0, 0.3375, 0], ["Rh", "4j", 0, 0.168, 0.5]]}}, "values": {"formation_energy_eV_per_atom": -0.42, "energy_above_hull_meV_per_atom": 12, "cohesive_energy_eV_per_atom": 6.28, "band_gap_eV": 0.0, "states_at_fermi_level_per_eV_per_atom": 0.73, "unenhanced_sommerfeld_coefficient_mJ_per_K2_per_mol_of_atoms": 1.71, "density_g_per_cm3": 13.51, "volume_Å3_per_atom": 14.25, "magnetic_order": "none", "formation_energy_with_spin_orbit_eV_per_atom": -0.421, "band_gap_with_spin_orbit_eV": 0.0, "states_at_fermi_level_with_spin_orbit_per_eV_per_atom": 0.73, "dimensions_of_bonding": 3, "is_polar": false, "nearest_neighbours_Å": {"Ta–Rh": 2.68, "Rh–Rh": 2.69}, "neighbours": {"Ta": "12 Rh (4 at 2.68 and 8 at 2.73 Å) [cuboctahedron]", "Rh1": "8 Rh (4 at 2.69 and 4 at 2.73 Å) and 4 Ta at 2.73 Å [cuboctahedron]", "Rh2": "2 Ta at 2.68 Å and 10 Rh at 2.69 to 2.78 Å [cuboctahedron]", "Rh3": "10 Rh (2 at 2.69, 6 at 2.73 and 2 at 2.74 Å) and 2 Ta at 2.73 Å [cuboctahedron]"}, "shortest_distances_of_other_pairs_Å": {"Ta–Ta": 3.85}, "lowest_mixture_of_other_formulas": [{"formula": "TaRh3", "space_group": "Pm-3m", "share_of_atoms": 0.667, "formation_energy_eV_per_atom": -0.649, "structure_is_from": "the Materials Project"}, {"formula": "Rh", "share_of_atoms": 0.333}], "energy_above_that_mixture_meV_per_atom": 12}, "notes_on_the_results": {"notes": ["The relaxed crystal is itself among the listed phases, one from Alexandria.", "No lower state came from starting with parallel spins."]}, "run_times": {"relaxation_and_ground_state": ["The learned potential PET-MAD, first guess at the structure, which DFT may not use (6 atoms): 14 s on 4 vCPUs (Intel Xeon).", "r²SCAN single point, 5 runs (6 atoms): from 3 s (378 k-points, light settings) to 12 s (378 k-points, spin-polarised, light settings) on 4 vCPUs (AMD EPYC), summing to 35 s.", "r²SCAN relaxation (6 atoms, 480 k-points, 5 steps): 10 s on 4 vCPUs (AMD EPYC).", "r²SCAN single point with band energies (6 atoms, 540 k-points, bands at 375 k-points): 8 s on 16 vCPUs (AMD EPYC).", "r²SCAN single point with density of states (6 atoms, 288 k-points, 2,304-point k-mesh for the density of states): 11 s on 4 vCPUs (AMD EPYC).", "r²SCAN+SOC single point with density of states (6 atoms, 288 k-points, 2,304-point k-mesh for the density of states): 22 s on 16 vCPUs (AMD EPYC).", "Together these used 13 vCPU-minutes."]}}